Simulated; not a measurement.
{"formula": "Cs2TlPCl6", "space_group": "Fm-3m", "property": "effective masses", "method": {"name": "r²SCAN+rVV10 without spin–orbit coupling or phonons, as the bare bands' conductivity masses, averaged over each edge's carriers at 300 K", "program": "The DFT code and BoltzTraP2 26.3.1", "known_error": "Without spin–orbit coupling, masses in compounds of Tl, Pb, Bi, Po or At can be far off, and in our tests on two lead chalcogenides were about four times the measured ones or more."}, "notes": ["The distance to the next band is the least at one k-point, among the states within 0.1 eV of the edge.", "Spin–orbit coupling on its heavy atoms can change the masses markedly.", "The remaining notes are on the crystal's structure and ground state.", "Without spin–orbit coupling, the gap in r²SCAN+rVV10 of a halide of Tl or Pb is typically about 10% too narrow.", "With spin–orbit coupling a gap in r²SCAN+rVV10 is usually too narrow, so it needn't be nearer the real one than the gap without."], "structure": {"cell": {"a": 10.714}, "sites": [["Cs", "8c", 0.25, 0.25, 0.25], ["Tl", "4a", 0, 0, 0], ["P", "4b", 0.5, 0.5, 0.5], ["Cl", "24e", 0.275, 0, 0]], "relaxed_in": "r²SCAN+rVV10", "starting_structure": "a calculated one from the Alexandria database"}, "values": {"electron_mass_mₑ": 0.36, "electron_density_of_states_mass_mₑ": 1.2, "effective_density_of_conduction_states_at_300_K_per_cm3": 3.4e+19, "conduction_bottom_at": "Γ", "distance_to_the_next_conduction_band_eV": 0.0, "hole_mass_mₑ": 0.12, "hole_density_of_states_mass_mₑ": 0.12, "effective_density_of_valence_states_at_300_K_per_cm3": 1e+18, "valence_top_at": "Γ", "distance_to_the_next_valence_band_eV": 2.78}, "ground_state": {"method": "r²SCAN+rVV10", "program": "dft", "energy_above_hull_meV_per_atom": 44, "magnetic_order": "none"}, "notes_on_the_results": {"notes": ["Three bands meet at the conduction bottom, to within 5 meV."]}, "run_times": {"this_property": ["r²SCAN+rVV10 single point with band energies (10 atoms, 3×3×3 k-mesh, bands at 16 k-points): 4 s on 4 vCPUs (AMD EPYC).", "r²SCAN+rVV10 single point with band energies, 5 runs (10 atoms, 3×3×3 k-mesh): from 9 s (bands at 159 k-points) to 26 s (bands at 249 k-points) on 16 vCPUs (Intel Xeon), summing to 71 s.", "BoltzTraP2, band interpolation and Boltzmann transport (10 atoms, 4 bands, 473 irreducible k-points): 9 s on 4 vCPUs (AMD EPYC).", "Together these used 20 vCPU-minutes."]}}